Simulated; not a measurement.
{"formula": "K2Hg3IrO6", "space_group": "C2/m", "property": "orbital make-up of the electronic states", "method": {"name": "r²SCAN, with Löwdin's projections of the states", "program": "our DFT code", "known_error": "In our tests on 61 crystals, our DFT code and VASP agreed within 0.05 eV on a centre and 1 point on a share nine times in ten, but another choice of orbitals often changes a share by 10 to 60% of itself, and typically moves a centre by 0.1 eV, or by 0.3 for an early metal's d and 0.7 for a metal's p."}, "notes": ["Our DFT code projects the states on free atoms' orbitals, made orthogonal by Löwdin's method, and our own script averages over energy, so counts and shares are approximate.", "A shell's centre is the mean energy of the middle 80% of its filled states, over all its element's atoms, and its marks are the means around their 10% and 90% points. Its count includes its share of the bonds, so a formally empty shell has one too.", "What a shell has below the lowest energy that is counted, as in the 2s bands of N, O and F, is left out, so its count can be short.", "Energies are from the Fermi level, and states are counted down to −12 eV, or −17 for K 3p and Hg 5d. A shell may have gaps between its marks, so its centre is a mean and needn't be a level. Weight in a distant band can pull a mark far out, and the centre too.", "Densities of states are of both spins, and are converged to about 5%, except beside narrow peaks and in dips. Those at the Fermi level are averaged over about 0.1 eV, so beside a steep edge they take in its tail.", "The empty d shell of K isn't projected on, though those of Ca, Sr and Ba are. So the other atoms' figures take in part of that weight, and can read up to about a fifth higher than they would beside one of those three.", "The rest of the states lies in shells that aren't named, such as most elements' outer s, or in no orbital, as between the atoms. Most metals' empty p shells aren't projected on, so their neighbours' counts and shares take in part of that weight.", "These states are calculated without spin–orbit coupling, which would split Hg 5d and Ir 5d.", "The remaining notes are on the crystal's structure and ground state.", "The ground state's band edges weren't searched for again with spin–orbit coupling, so its gap with that may be too wide. The ground state's two gaps alone don't show whether spin–orbit coupling has inverted the bands.", "Without a U, r²SCAN can turn an insulating oxide or halide with moments into a metal.", "The magnetic orders were compared without spin–orbit coupling, which is strong on Ir, and can change which is lowest.", "r²SCAN can give a metal moments that are too large, or that the real one lacks, and can choose the wrong order."], "values": {"filled_shells": {"K 3p": {"electrons_per_atom": 5.9, "centre_eV": -13.04, "lower_mark_eV": -13.2, "upper_mark_eV": -12.8}, "Hg 5d": {"electrons_per_atom": 9.9, "centre_eV": -6.54, "lower_mark_eV": -7.4, "upper_mark_eV": -4.7}, "Ir 5d": {"electrons_per_atom": 6.4, "centre_eV": -3.88, "lower_mark_eV": -7.1, "upper_mark_eV": -0.4}, "O 2p": {"electrons_per_atom": 5.0, "centre_eV": -3.56, "lower_mark_eV": -6.8, "upper_mark_eV": -1.4}}, "states_at_the_fermi_level_per_eV_per_atom": 0.087, "mean_states_per_eV_per_atom_in_ranges_from_the_fermi_level": {"−1.5 to 0 eV": 0.32, "−0.3 to 0 eV": 0.25, "0 to 0.3 eV": 0.11, "0 to 1.5 eV": 0.19}, "shares_at_the_fermi_level_percent": {"O 2p": 43, "Ir 5d": 36, "Hg 5d": 3, "the rest": 18}, "states_at_the_fermi_level_per_eV_per_atom_of_its_element": {"Hg 5d": 0.011, "Ir 5d": 0.37, "O 2p": 0.074}}, "structure": {"cell": {"a": 6.017, "b": 11.289, "c": 5.867, "beta": 108.61}, "sites": [["K", "4g", 0, 0.176, 0], ["Hg", "2c", 0, 0, 0.5], ["Hg", "4h", 0, 0.3586, 0.5], ["Ir", "2b", 0, 0.5, 0], ["O", "4i", 0.2838, 0, 0.1817], ["O", "8j", 0.1892, 0.3805, 0.2348]], "relaxed_in": "r²SCAN", "starting_structure": "a calculated one from the Alexandria database"}, "ground_state": {"method": "r²SCAN", "program": "our DFT code", "energy_above_hull_meV_per_atom": 71, "magnetic_order": "antiferromagnetic"}, "notes_on_the_results": {"notes": ["Within 1.5 eV of the Fermi level the density of states, per eV and atom and averaged over about 0.1 eV, is highest (0.73) at the lower end of that range. Within 1.5 eV of the Fermi level it is lowest (0.087) at the Fermi level."]}, "run_times": {"this_property": ["Our DFT code, r²SCAN single point with density of states (24 atoms, 90 k-points, 924-point k-mesh for the density of states, spin-polarised): 5.6 min on 16 vCPUs (Intel Xeon)."]}}